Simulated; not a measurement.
{"material": "amorphous As₃₇Te₆₃", "nominal_atomic_percent": {"As": 37.0, "Te": 63.0}, "how_its_cells_were_made": "A learned potential (a NEP) cooled 6 melts of about 100 atoms (starting temperature 1200 K) at 0.7 K/ps, under 0.3 GPa, and another, PET-MAD, annealed them. VASP, in r²SCAN+rVV10 without spin, then relaxed each glass's atoms and volume at 0 K. The melts were cooled under a load, which was chosen to bring six trial glasses near their measured densities. So fast a quench leaves more disorder than a real glass has, and the composition may really crystallise or unmix.", "cell": "Number 4 of 6. One cell's values scatter about the glass's.", "atoms_in_the_cell": {"As": 38, "Te": 64}, "structure": {"method": "A learned potential's quench, last relaxed in r²SCAN+rVV10 by our DFT code.", "cubic_cell_side_angstrom": 15.066, "positions_angstrom": {"As": [[5.41, 14.83, 1.03], [14.68, 7.85, 14.6], [0.88, 3.92, 7.34], [6.51, 6.81, 6.7], [0.34, 7.93, 6.82], [12.69, 5.27, 8.67], [2.08, 0.5, 13.95], [7.19, 4.79, 1.43], [13.23, 1.68, 9.09], [10.83, 4.94, 11.91], [5.02, 3.62, 1.58], [11.46, 14.9, 5.14], [10.76, 12.55, 13.33], [7.95, 7.12, 4.63], [1.82, 9.43, 5.52], [8.42, 10.1, 4.16], [13.98, 0.21, 2.01], [11.84, 0.65, 0.79], [8.36, 12.13, 13.79], [1.66, 1.65, 10.33], [1.87, 7.43, 13.58], [6.27, 9.23, 7.09], [13.98, 1.97, 3.75], [9.42, 0.2, 3.81], [12.92, 13.61, 3.52], [5.77, 13.18, 2.88], [8.19, 10.87, 11.65], [13.18, 8.97, 6.28], [5.51, 9.18, 9.47], [0.04, 5.73, 8.82], [5.59, 11.07, 1.57], [7.81, 14.94, 0.47], [7.35, 14.28, 13.15], [1.62, 9.39, 2.99], [5.85, 7.31, 3.28], [2.62, 9.82, 12.99], [4.45, 6.67, 5.28], [10.98, 1.31, 10.14]], "Te": [[8.01, 12.45, 5.37], [5.36, 11.79, 9.62], [14.05, 5.28, 14.6], [3.14, 8.13, 9.88], [0.74, 5.32, 5.11], [8.21, 10.69, 1.6], [11.04, 10.39, 3.94], [9.54, 3.27, 9.12], [14.67, 11.43, 14.96], [3.32, 1.22, 8.29], [13.47, 14.25, 12.15], [11.2, 8.21, 2.2], [2.4, 11.29, 0.09], [8.23, 2.58, 0.06], [4.54, 12.32, 6.97], [0.58, 7.16, 2.21], [1.08, 3.35, 3.12], [11.52, 6.84, 6.28], [8.97, 1.7, 5.99], [7.25, 6.93, 10.91], [14.11, 4.25, 10.74], [12.97, 6.68, 3.67], [10.27, 12.21, 10.75], [14.54, 8.32, 11.73], [11.34, 2.43, 12.49], [2.27, 13.82, 7.51], [13.15, 14.25, 8.02], [14.77, 1.4, 13.23], [14.51, 11.09, 12.14], [2.74, 0.76, 3.94], [5.46, 2.85, 14.18], [2.41, 3.16, 13.94], [5.06, 13.12, 13.7], [3.11, 3.69, 11.2], [8.72, 9.67, 7.92], [7.32, 2.28, 10.46], [1.08, 9.58, 8.75], [8.29, 4.95, 12.63], [6.56, 0.5, 6.65], [5.27, 6.73, 13.52], [0.21, 11.51, 5.72], [4.7, 4.05, 5.6], [12.63, 3.17, 7.01], [5.13, 9.81, 3.86], [7.79, 4.48, 3.94], [3.38, 4.74, 7.97], [5.81, 1.6, 3.1], [3.32, 13.03, 3.81], [11.29, 10.13, 14.14], [12.01, 8.13, 10.39], [7.34, 14.88, 9.19], [14.58, 10.98, 2.98], [0.25, 0.21, 5.24], [9.15, 8.73, 12.86], [0.1, 13.75, 9.85], [5.22, 9.5, 13.37], [11.04, 13.35, 1.63], [3.14, 14.93, 11.66], [11.34, 5.65, 14.43], [9.4, 7.09, 8.64], [10.58, 2.22, 2.57], [3.28, 6.72, 0.59], [10.48, 12.88, 6.58], [12.46, 10.14, 8.55]]}}, "density": {"method": "The volume that VASP's r²SCAN+rVV10 gave after the learned potential's quench.", "known_error": "It was about 4% under the measured density in 32 chalcogenide glasses and films.", "g_per_cm3": 5.35}, "thermal_conductivity": {"method": "Calculated by the harmonic theory of Allen and Feldman, in r²SCAN+rVV10 without spin, by our plane-wave PAW DFT code. That relaxed the cell's atoms again at its volume, to 0.003 eV/Å, and found its force constants by perturbation theory, at 300 eV and Γ. They were interpolated to 4×4×4 wavevectors. The long-ranged forces of the Born charges are left out in this cell, where the filled and empty levels at that k-point, which may be a defect's, lie within 0.5 eV, and the levels there are smeared by 0.05 eV. A mode's diffusivity sums its couplings to the others by the heat flux, and we gave that sum's delta function a Gaussian's standard deviation of 0.28 meV, which is four spacings of the lower half of the modes. The modes have Bose–Einstein statistics, and the structure is frozen at every temperature. Anharmonicity, the long free paths of sound waves, any electrons' heat and a film's interfaces are left out.", "known_error": "It usually reads low, and it failed its check on changes. For about 35 chalcogenide glasses and films at room temperature, it gave a median of about 0.75 of the measured value, and 0.6 to 1.15 for eight in ten. Most bulk selenides read about 0.7, as did Ge₂Sb₂Te₅, the best-measured film, while one laboratory's films and two Te-rich glasses mostly read high. It followed the changes among bulk Ge–Ga–Se glasses, but among like tellurides it did worse than assuming none. Other temperatures are unchecked, and many such glasses soften or crystallise below 600 K.", "at_300_k_w_per_m_k": 0.128, "along_x_y_and_z_at_300_k_w_per_m_k": [0.131, 0.121, 0.131], "by_temperature_w_per_m_k": {"100 K": 0.121, "150 K": 0.125, "200 K": 0.127, "250 K": 0.127, "300 K": 0.128, "400 K": 0.128, "500 K": 0.128, "600 K": 0.129}}, "run_times": ["r²SCAN+rVV10 relaxation, perturbation theory and Allen–Feldman sums in our DFT code (102 atoms): 2,994 s on 16 vCPUs (AMD EPYC)."]}